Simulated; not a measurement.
{"formula": "K3TlCl6", "space_group": "P2_1/c", "property": "refractive index and optical absorption", "method": {"name": "r²SCAN+rVV10 by independent particles, moved to HSE06's gap, without excitons, local fields, phonons or spin–orbit coupling", "program": "dft", "known_error": "In our tests on 54 crystals with direct gaps over 1.2 eV, it missed the refractive index measured below the gap by 3% on average, while Abbe numbers were about a quarter too high, and absorption near the edge was often only half the measured."}, "notes": ["If p, d or f levels of Tl form a band edge, spin–orbit coupling mixes them, which can brighten a weak or forbidden transition, though not one that parity forbids, and can shrink the spread between polarisations.", "The onsets share the error of HSE06's gap. In our tests on 150 semiconductors to which it gave 1 to 4 eV, HSE06 missed the measured gap by 0.3 eV on average, and was up to about 1 eV too narrow in ionic ones.", "The remaining notes are on the crystal's structure and ground state.", "The gap of a halide in r²SCAN+rVV10 is typically 25 to 35% too narrow, by our tests."], "values": {"refractive_index_at_long_wavelengths": 1.71, "electronic_permittivity": 2.92, "refractive_index_at_589_nm": 1.75, "birefringence_at_long_wavelengths": 0.002, "birefringence_at_589_nm": 0.003, "abbe_number": 24, "onset_of_direct_absorption_at_1_per_μm_eV": 4.06, "onset_above_band_gap_eV": 0.11, "onset_of_direct_absorption_at_10_per_μm_eV": 4.17, "direct_absorption_at_589_nm_per_μm": 0, "efficiency_of_an_ideal_solar_cell_0.5_μm_thick_by_direct_absorption_percent": 0.0}, "structure": {"cell": {"a": 7.176, "b": 7.871, "c": 12.504, "beta": 123.5}, "sites": [["K", "2a", 0, 0, 0], ["K", "4e", 0.2126, 0.0877, 0.7478], ["Tl", "2d", 0.5, 0, 0.5], ["Cl", "4e", 0.1471, 0.1696, 0.4448], ["Cl", "4e", 0.2699, 0.716, 0.4286], ["Cl", "4e", 0.4017, 0.0509, 0.2698]], "relaxed_in": "r²SCAN+rVV10", "starting_structure": "a calculated one from the Open Quantum Materials Database"}, "ground_state": {"method": "r²SCAN+rVV10", "program": "dft", "energy_above_hull_meV_per_atom": 16, "magnetic_order": "none"}, "notes_on_the_results": {"notes": ["Every transition is moved up by 0.85 eV, which makes the least direct gap 4.00 eV, as in HSE06. The band gap in HSE06 is 3.95 eV, and without phonons nothing is absorbed between the two.", "The transition across r²SCAN+rVV10's least direct gap, at Γ, is forbidden or nearly so: its Kane energy 2|p|²/m is under 0.01 eV. The first transition at that point whose mean Kane energy is 1 eV or more lies 0.16 eV higher.", "Some polarisation reaches 1 per μm at 4.04 eV, and at 4.12 eV all of them do, a spread of 0.08 eV. The first polarisation lies at 20° from c and the last along b, 90° apart.", "Up to 11 eV, the mean ε₂, smoothed by 0.1 eV, has peaks of 1.7 at 4.5 eV, 7.4 at 6.1 eV, 5.2 at 9.1 eV and 3.3 at 10.1 eV.", "The remaining notes are on the crystal's structure and ground state.", "The crystal lies 16 meV per atom above another structure of this formula, one built by analogy with a form of K₃YCl₆, in space group P2_1/c too but with its atoms arranged differently."]}, "run_times": {"this_property": ["HSE06 single point with band energies (20 atoms, 12 k-points, bands at 7 k-points): 22 s on 16 vCPUs (AMD EPYC).", "r²SCAN+rVV10 single point with independent-particle optics (20 atoms, 36 k-points, 186 bands, k·p interpolation between the k-points): 23 s on 16 vCPUs (AMD EPYC).", "r²SCAN+rVV10 single point with independent-particle optics (20 atoms, 36 k-points, 1 k-point for the optics, 44 empty bands): 18 s on 16 vCPUs (Intel Xeon).", "Together these used 17 vCPU-minutes."]}}